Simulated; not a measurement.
{"formula": "DyRuB2", "space_group": "Pnma", "property": "orbital make-up of the electronic states", "method": {"name": "r²SCAN, with Löwdin's projections of the states", "program": "our DFT code", "known_error": "In our tests on 61 crystals, our DFT code and VASP agreed within 0.05 eV on a centre and 1 point on a share nine times in ten, but another choice of orbitals often changes a share by 10 to 60% of itself, and typically moves a centre by 0.1 eV, or by 0.3 for an early metal's d and 0.7 for a metal's p."}, "notes": ["Our DFT code projects the states on free atoms' orbitals, made orthogonal by Löwdin's method, and our own script averages over energy, so counts and shares are approximate.", "A shell's centre is the mean energy of the middle 80% of its filled states, over all its element's atoms, and its marks are the means around their 10% and 90% points. Its count includes its share of the bonds, so a formally empty shell has one too.", "Energies are from the Fermi level, and states are counted down to −12 eV, or −17 for Dy 5d and B 2p. A shell may have gaps between its marks, so its centre is a mean and needn't be a level. Weight in a distant band can pull a mark far out, and the centre too.", "Densities of states are of both spins, and are converged to about 5%, except beside narrow peaks and in dips. Those at the Fermi level are averaged over about 0.1 eV, so beside a steep edge they take in its tail.", "The rest of the states lies in shells that aren't named, such as most elements' outer s, or in no orbital, as between the atoms. Most metals' empty p shells aren't projected on, so their neighbours' counts and shares take in part of that weight.", "The d shell of Dy is wide enough to take in part of the neighbours' states, so its weight in the filled states and at the Fermi level can be too high.", "The remaining notes are on the crystal's structure and ground state.", "Dy is calculated as trivalent, with its 4f electrons held in the core, so their moment and levels are left out. Its PAW file is pslibrary's, regenerated with an added f projector that was set by agreement with VASP."], "values": {"filled_shells": {"Dy 5d": {"electrons_per_atom": 2.1, "centre_eV": -2.86, "lower_mark_eV": -7.7, "upper_mark_eV": -0.6}, "Ru 4d": {"electrons_per_atom": 7.1, "centre_eV": -2.79, "lower_mark_eV": -5.7, "upper_mark_eV": -0.8}, "B 2p": {"electrons_per_atom": 2.4, "centre_eV": -3.92, "lower_mark_eV": -8.2, "upper_mark_eV": -0.9}}, "states_at_the_fermi_level_per_eV_per_atom": 0.63, "mean_states_per_eV_per_atom_in_ranges_from_the_fermi_level": {"−1.5 to 0 eV": 0.51, "−0.3 to 0 eV": 0.69, "0 to 0.3 eV": 0.49, "0 to 1.5 eV": 0.25}, "shares_at_the_fermi_level_percent": {"Ru 4d": 52, "B 2p": 25, "Dy 5d": 17, "the rest": 6}, "states_at_the_fermi_level_per_eV_per_atom_of_its_element": {"Dy 5d": 0.42, "Ru 4d": 1.3, "B 2p": 0.32}}, "structure": {"cell": {"a": 5.878, "b": 5.3, "c": 6.344}, "sites": [["Dy", "4c", 0.0095, 0.25, 0.1631], ["Ru", "4c", 0.1823, 0.25, 0.682], ["B", "8d", 0.1308, 0.5843, 0.4605]], "relaxed_in": "r²SCAN", "starting_structure": "a calculated one from the Materials Project"}, "ground_state": {"method": "r²SCAN", "program": "our DFT code", "energy_above_hull_meV_per_atom": 0, "magnetic_order_without_4f_moments": "none"}, "notes_on_the_results": {"notes": ["Within 1.5 eV of the Fermi level the density of states, per eV and atom and averaged over about 0.1 eV, is highest (0.76) at −0.95 eV. Within 1.5 eV of the Fermi level it is lowest (0.043) at +0.75 eV."]}, "run_times": {"this_property": ["Our DFT code, r²SCAN single point with density of states (16 atoms, 252 k-points, 1,573-point k-mesh for the density of states): 26 s on 16 vCPUs (AMD EPYC)."]}}